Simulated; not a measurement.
{"formula": "V2O5", "space_group": "Pmmn", "property": "core-level shift in X-ray photoemission", "of": {"line": "V 2p", "reference": "vanadium, in space group 229"}, "method": {"name": "r²SCAN without spin–orbit coupling, with a core electron taken out of one atom in a supercell of 84 atoms, and the valence electrons relaxed (ΔSCF). Our own script subtracts the reference crystal's result", "program": "VASP 6.6.1, with our DFT code and pydefect 0.10.1 for a charged supercell's images", "known_error": "In our tests on 16 lines of oxides with a gap, 11 shifts were 0.4 to 1.5 eV above the measured ones, by 1.1 on average, and the others, which were Ti's and those of the narrow-gap Bi₂O₂Se, were up to 0.8 below them."}, "notes": ["The hole leaves the supercell charged. The screening part includes a correction of +0.39 eV for its periodic images, with the electrons' permittivity of 3.9 to 6.2 that our DFT code gives in r²SCAN.", "Counted from the valence band's top, as the known error's measurements of such crystals are too, a shift tells as much of that top as of the atom's charge. Counted from the Fermi level, as most spectra are, the line would lie higher by up to that top's real distance from the conduction band. The top is r²SCAN's, whose error differs between kinds of state, so a small shift between two crystals with unlike tops may be the functional's.", "A positive shift is a higher binding energy than the reference's. The initial-state part is from the level's depth in the ground state, and the screening part is positive where the hole is screened less well than in the reference. Satellites, vibrations and surfaces are left out.", "The level's depth is from the crystal's own cell, and the screening part from two runs of the supercell with the same settings, with the hole and without. There the hole's atom is a species of its own, and the others may have softer PAW files.", "The reference was calculated at its measured structure.", "The remaining notes are on the crystal's structure and ground state.", "A real form can lie above another if it is made at high pressure or temperature. DFT can also misrank two forms, as r²SCAN puts rutile above anatase, and hcp Co above bcc.", "In our tests on thirteen oxides of pentavalent V, the gap in r²SCAN was from 13% narrower than the measured one to 30% wider, and more often wider."], "caution": "The crystal's structure or ground state is in some doubt; see the notes after the results.", "values": {"binding_energy_from_the_valence_band_top_eV": 514.54, "binding_energy_shift_eV": 2.44, "initial_state_part_eV": 0.74, "screening_part_eV": 1.7, "counted_from": "the valence band's top", "reference_counted_from": "the Fermi level"}, "structure": {"origin_choice": 2, "cell": {"a": 3.535, "b": 11.563, "c": 4.222}, "sites": [["V", "4e", 0.25, 0.1018, 0.1119], ["O", "2a", 0.25, 0.25, 0.0065], ["O", "4e", 0.25, 0.1032, 0.4852], ["O", "4e", 0.25, 0.5687, 0.9962]], "relaxed_in": "r²SCAN+rVV10", "starting_structure": "a measured one from the Crystallography Open Database"}, "ground_state": {"method": "r²SCAN+rVV10", "program": "our DFT code", "energy_above_hull_meV_per_atom": 13, "magnetic_order": "none"}, "notes_on_the_results": {"notes": ["The remaining notes are on the crystal's structure and ground state.", "The crystal's relaxation began in space group Pmn2_1 with 14 atoms in the primitive cell, and ended within 0.03 Å of the higher symmetry of space group Pmmn.", "The crystal lies 13 meV per atom above another structure of this formula, one from our own calculations in space group P4/n."]}, "run_times": {"this_property": ["Our DFT code, r²SCAN DFPT permittivity and Born charges with their ground state (14 atoms, 112 k-points, further k-points of its own for the field's response): 11 s on 16 vCPUs (AMD EPYC).", "pydefect, image-charge correction: 2 s on 4 vCPUs (AMD EPYC).", "Its runs, timed or not, include those on its reference."]}}